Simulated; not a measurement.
{"formula": "BaNb2O6", "space_group": "P4/m", "property": "electric field gradients and quadrupole couplings", "method": {"name": "r²SCAN", "program": "dft", "known_error": "In our tests on 74 crystals, 83 quadrupole couplings of various elements lay typically 10% from the measured ones, and within 25% four times in five, though small ones can be far off."}, "notes": ["The gradients are for atoms at rest. Vzz is the tensor's principal value of largest size. A coupling is the size of eQVzz/h, for the isotope's tabulated quadrupole moment Q (Stone, IAEA, INDC(NDS)-0833, 2021). A site's number counts its element's sites in the structure's order.", "The remaining notes are on the crystal's structure and ground state.", "The gap in r²SCAN is typically 20 to 30% too narrow, by our tests."], "caution": "Some of these results are doubtful; see the notes after them.", "values": {"sites": {"Ba1": {"Vzz_1e21_V_per_m2": 1.25, "asymmetry": 0.0, "isotope": "137Ba", "quadrupole_coupling_size_MHz": 7.15, "highest_NQR_line_MHz": 3.58}, "Ba2": {"Vzz_1e21_V_per_m2": 8.49, "asymmetry": 0.81, "isotope": "137Ba", "quadrupole_coupling_size_MHz": 48.5, "highest_NQR_line_MHz": 26.8}, "Nb1": {"Vzz_1e21_V_per_m2": 3.85, "asymmetry": 0.02, "Vzz_axis": "at right angles to c", "isotope": "93Nb", "quadrupole_coupling_size_MHz": 29.8, "highest_NQR_line_MHz": 4.97}, "Nb2": {"Vzz_1e21_V_per_m2": 8.26, "asymmetry": 0.31, "Vzz_axis": "at right angles to c (towards a neighbouring O)", "isotope": "93Nb", "quadrupole_coupling_size_MHz": 63.9, "highest_NQR_line_MHz": 10.6}, "Nb3": {"Vzz_1e21_V_per_m2": 6.81, "asymmetry": 0.0, "Vzz_axis": "at right angles to c", "isotope": "93Nb", "quadrupole_coupling_size_MHz": 52.7, "highest_NQR_line_MHz": 8.79}, "O1": {"Vzz_1e21_V_per_m2": -1.33, "asymmetry": 0.05, "isotope": "17O", "quadrupole_coupling_size_MHz": 0.823, "highest_NQR_line_MHz": 0.247}, "O2": {"Vzz_1e21_V_per_m2": 1.73, "asymmetry": 0.88, "isotope": "17O", "quadrupole_coupling_size_MHz": 1.07, "highest_NQR_line_MHz": 0.29}, "O3": {"Vzz_1e21_V_per_m2": 1.88, "asymmetry": 0.52, "isotope": "17O", "quadrupole_coupling_size_MHz": 1.17, "highest_NQR_line_MHz": 0.334}, "O4": {"Vzz_1e21_V_per_m2": 1.38, "asymmetry": 0.96, "isotope": "17O", "quadrupole_coupling_size_MHz": 0.855, "highest_NQR_line_MHz": 0.228}, "O5": {"Vzz_1e21_V_per_m2": 2.12, "asymmetry": 0.03, "isotope": "17O", "quadrupole_coupling_size_MHz": 1.31, "highest_NQR_line_MHz": 0.393}, "O6": {"Vzz_1e21_V_per_m2": 1.11, "asymmetry": 0.01, "isotope": "17O", "quadrupole_coupling_size_MHz": 0.685, "highest_NQR_line_MHz": 0.206}, "O7": {"Vzz_1e21_V_per_m2": 1.64, "asymmetry": 0.52, "isotope": "17O", "quadrupole_coupling_size_MHz": 1.01, "highest_NQR_line_MHz": 0.29}, "O8": {"Vzz_1e21_V_per_m2": -1.33, "asymmetry": 0.84, "isotope": "17O", "quadrupole_coupling_size_MHz": 0.822, "highest_NQR_line_MHz": 0.223}}}, "structure": {"cell": {"a": 12.654, "c": 3.937}, "sites": [["Ba", "1a", 0, 0, 0], ["Ba", "4j", 0.1727, 0.3307, 0], ["Nb", "2f", 0, 0.5, 0.5], ["Nb", "4k", 0.0809, 0.7831, 0.5], ["Nb", "4k", 0.2943, 0.5665, 0.5], ["O", "2e", 0, 0.5, 0], ["O", "4j", 0.0671, 0.7886, 0], ["O", "4j", 0.292, 0.5825, 0], ["O", "4k", 0.0133, 0.3442, 0.5], ["O", "4k", 0.0757, 0.1377, 0.5], ["O", "4k", 0.1555, 0.4994, 0.5], ["O", "4k", 0.2157, 0.7178, 0.5], ["O", "4k", 0.3505, 0.4284, 0.5]], "relaxed_in": "r²SCAN", "starting_structure": "a calculated one from the Open Quantum Materials Database"}, "ground_state": {"method": "r²SCAN", "program": "dft", "energy_above_hull_meV_per_atom": 28, "magnetic_order": "none"}, "notes_on_the_results": {"notes": ["By Löwdin's projections, Nb1's d orbitals hold 3.00 electrons, and dxy + dx²−y² − (dxz + dyz)/2 − dz² is +0.04, with z along the axis of Vzz; Nb2's d orbitals hold 3.02 electrons, and dxy + dx²−y² − (dxz + dyz)/2 − dz² is +0.02, with z along the axis of Vzz; Nb3's d orbitals hold 2.98 electrons, and dxy + dx²−y² − (dxz + dyz)/2 − dz² is +0.04, with z along the axis of Vzz. These counts move charge from anions to cations, so they compare only between sites with like neighbours, and to about 0.03 electron. A positive imbalance makes Vzz more positive, but uneven p orbitals, which aren't counted, often outweigh it.", "Where the asymmetry is near 1, Vzz's sign and axis say little.", "The remaining notes are on the crystal's structure and ground state.", "The crystal lies 28 meV per atom above another structure of this formula, a measured one (COD 1534920) in space group P2_1/c."]}, "run_times": {"this_property": ["r²SCAN single point with electric field gradients (45 atoms, 90 k-points): 25 s on 16 vCPUs (Intel Xeon).", "r²SCAN single point (45 atoms, 90 k-points): 41 s on 16 vCPUs (AMD EPYC).", "Together these used 18 vCPU-minutes."]}}